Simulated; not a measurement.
{"formula": "YbCu4In", "space_group": "F-43m", "property": "relaxed structure and formation energy", "method": {"name": "r²SCAN", "program": "our DFT code", "known_error": "On alloys and other crystals with few anions or none in our tests, it missed measured formation enthalpies by 0.05 eV per atom and volumes by 1.5% on average."}, "notes": ["A learned potential took the relaxation's first steps, and DFT finished it. No distortion of lower symmetry was looked for, except any that an order of spins or orbitals brings, so the crystal may be unstable against one.", "The hull is built from a list of measured and predicted phases of these elements, in the same method. Most of those were relaxed by a learned potential and then loosely by DFT, which in a few left the potential's cell as it was.", "In our tests the cohesive energies of 22 transition metals missed by 0.4 eV per atom on average, and a compound carries its elements' errors in proportion.", "The states at the Fermi level are averaged over about 0.1 eV.", "The formation energy is relative to fcc Yb, fcc Cu and tetragonal In.", "Our list of phases has no other structure of this formula, so none was compared.", "r²SCAN binds trivalent Yb too weakly, by about 0.6 eV for each Yb atom beyond its usual error, and divalent YbCl₂ by 0.4, in our tests against measurement. It also puts Yb's filled 4f levels too high, which narrows the gap of a compound of divalent Yb or closes it."], "caution": "Some of these results are doubtful; see the notes after them.", "structure": {"cell": {"a": 7.155}, "sites": [["Yb", "4a", 0, 0, 0], ["Cu", "16e", 0.6245, 0.6245, 0.6245], ["In", "4c", 0.25, 0.25, 0.25]], "relaxed_in": "r²SCAN", "before_relaxation": {"source": "a measured one from the Crystallography Open Database", "space_group": "F-43m", "cell": {"a": 7.157}, "sites": [["Yb", "4a", 0, 0, 0], ["Cu", "16e", 0.6246, 0.6246, 0.6246], ["In", "4c", 0.25, 0.25, 0.25]]}}, "values": {"formation_energy_eV_per_atom": -0.263, "energy_above_hull_meV_per_atom": 0, "cohesive_energy_eV_per_atom": 3.6, "band_gap_eV": 0.0, "states_at_fermi_level_per_eV_per_atom": 0.65, "unenhanced_sommerfeld_coefficient_mJ_per_K2_per_mol_of_atoms": 1.54, "density_g_per_cm3": 9.83, "volume_Å3_per_atom": 15.26, "magnetic_order": "none", "formation_energy_with_spin_orbit_eV_per_atom": -0.277, "band_gap_with_spin_orbit_eV": 0.0, "states_at_fermi_level_with_spin_orbit_per_eV_per_atom": 0.91, "dimensions_of_bonding": 3, "is_polar": false, "nearest_neighbours_Å": {"Cu–Cu": 2.52, "Cu–In": 2.97, "Yb–Cu": 2.97}, "neighbours": {"Yb": "12 Cu at 2.97 Å and 4 In at 3.10 Å", "Cu": "6 Cu (3 at 2.52 and 3 at 2.54 Å), 3 In at 2.97 Å and 3 Yb at 2.97 Å [icosahedron]", "In": "12 Cu at 2.97 Å and 4 Yb at 3.10 Å"}, "lowest_mixture_of_other_formulas": [{"formula": "YbCu5In", "space_group": "R-3m", "share_of_atoms": 0.7, "formation_energy_eV_per_atom": -0.211, "structure_is_by_analogy": true}, {"formula": "YbCu5", "space_group": "P6/mmm", "share_of_atoms": 0.2, "formation_energy_eV_per_atom": -0.168, "structure_is_from": "the Materials Project"}, {"formula": "YbIn2", "space_group": "P6_3/mmc", "share_of_atoms": 0.1, "formation_energy_eV_per_atom": -0.578, "structure_is_from": "the Materials Project"}], "energy_above_that_mixture_meV_per_atom": -24}, "measured": ["Measured at an unlisted temperature: a = 7.157 Å (Kojima et al., Journal of the Physical Society of Japan 59, 792, 1990; COD 1527667). The relaxed volume is 0.1% smaller. In the measured cell, the relaxed fractional coordinates put every atom within 0.01 Å of its measured place.", "The measured valence of the f ion is 2.83, in the phase below its first-order valence transition, below 42 K, by resonant x-ray emission spectroscopy (quoted by Jarrige et al., Physical Review Letters, 2015).", "Measured: Sommerfeld coefficient 8.33 mJ/(K²·mol of atoms) (C15b (AuBe5 type), low-temperature phase below valence transition).", "Measured: band gap 0 eV (C15b (AuBe5 type), a metal, no gap).", "Measured: volume 15.28 Å³/atom (diffraction)."], "notes_on_the_results": {"notes": ["The values with spin–orbit coupling rest on a further run, with no atom moved. All the others leave it out. In our tests on six compounds, our DFT code and VASP differed by 0.01 eV per atom on average in the coupling's effect on the formation energy. The coupling's change in the states at the Fermi level is so large that it may come from a sharp peak in the density of states, and is then unreliable.", "The relaxed crystal is itself among the listed phases, one from the Materials Project, and the Materials Project or the COD lists a sample in its space group.", "No lower state came from starting with parallel or opposed spins. The first, coarse run had moments, which died in the relaxation."]}, "run_times": {"relaxation_and_ground_state": ["Our DFT code, r²SCAN single point, 10 runs: from 8 s (6 atoms, 7×7×7 k-mesh, light settings) to 2.4 min (12 atoms, 216 k-points, spin-polarised, light settings) on 4 vCPUs (AMD EPYC), summing to 7.6 min.", "Our DFT code, r²SCAN relaxation, 2 runs (6 atoms, 432 k-points, spin-polarised, 5 steps): 1.7 to 2.0 min each on 4 vCPUs (AMD EPYC).", "Our DFT code, r²SCAN single point with band energies (6 atoms, 8×8×8 k-mesh, bands at 96 k-points): 24 s on 4 vCPUs (AMD EPYC).", "Our DFT code, r²SCAN single point with density of states (6 atoms, 6×6×6 k-mesh, 12×12×12 k-mesh for the density of states): 16 s on 4 vCPUs (AMD EPYC).", "Our DFT code, r²SCAN+SOC single point with density of states (6 atoms, 6×6×6 k-mesh, 12×12×12 k-mesh for the density of states): 25 s on 16 vCPUs (AMD EPYC).", "Together these used 55 vCPU-minutes."]}}